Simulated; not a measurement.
{"formula": "NaH2AsO4·H2O", "space_group": "P2_1/m", "property": "band gap", "method": {"name": "HSE06, without phonons or spin–orbit coupling, but for the values that name the coupling", "program": "dft"}, "notes": ["Coordinates of k are in the reciprocal axes of the conventional cell."], "structure": {"cell": {"a": 5.353, "b": 7.06, "c": 5.844, "beta": 92.54}, "sites": [["Na", "2a", 0, 0, 0], ["H", "2e", 0.3256, 0.25, 0.7946], ["H", "2e", 0.4542, 0.25, 0.0387], ["H", "4f", 0.2526, 0.059, 0.415], ["As", "2e", 0.6882, 0.25, 0.4775], ["O", "2e", 0.2905, 0.25, 0.9581], ["O", "2e", 0.3746, 0.25, 0.5013], ["O", "2e", 0.7728, 0.25, 0.2097], ["O", "4f", 0.1926, 0.5682, 0.3542]], "relaxed_in": "r²SCAN+rVV10", "starting_structure": "a measured one, of the deuterated compound, from the Crystallography Open Database"}, "values": {"band_gap_eV": 6.12, "gap_type": "indirect", "valence_top_at": "zone-boundary point k = (0.5, 0, −0.5)", "conduction_bottom_at": "Γ", "least_direct_gap_eV": 6.17, "least_direct_gap_at": "Γ", "band_gap_with_spin_orbit_eV": 6.12}, "ground_state": {"method": "r²SCAN+rVV10", "program": "dft", "energy_above_hull_meV_per_atom": 0, "band_gap_eV": 4.79, "magnetic_order": "none"}, "notes_on_the_results": {"notes": ["Spin–orbit coupling doesn't change the gap in r²SCAN on this structure, and so is taken not to change HSE06's.", "The remaining notes are on the crystal's structure and ground state.", "Its volume ends 6% smaller than in the measured structure from which it began. The calculation leaves out thermal and zero-point expansion."], "on_the_method": {"known_error": "In our tests on 19 crystals other than halides to which it gave over 6 eV, HSE06 missed the measured gap, mostly an edge of absorption, by 0.65 eV on average, and was usually too narrow."}}, "run_times": {"this_property": ["HSE06 single point with band energies (22 atoms, 36 k-points, bands at 7 k-points): 26 s on 16 vCPUs (AMD EPYC).", "r²SCAN single point (22 atoms, 48 k-points): 7 s on 4 vCPUs (AMD EPYC).", "r²SCAN single point (22 atoms, 180 k-points): 7 s on 16 vCPUs (AMD EPYC).", "r²SCAN single point with band energies (22 atoms, 48 k-points, bands at 103 k-points): 7 s on 16 vCPUs (AMD EPYC).", "r²SCAN single point with band energies, 2 runs (22 atoms, 48 k-points): 10 s (bands at 17 k-points) and 11 s (bands at 28 k-points) on 4 vCPUs (AMD EPYC).", "r²SCAN+SOC single point with band energies (22 atoms, 48 k-points, with a search for the band edges over many further k-points): 13 s on 16 vCPUs (AMD EPYC).", "Together these used 16 vCPU-minutes.", "Of these, the runs added for a study of the band edges with spin–orbit coupling (methods run: r²SCAN, r²SCAN+SOC) used 9.1 vCPU-minutes.", "A calculation may also rest on runs that weren't added for it."]}}